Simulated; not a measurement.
{"formula": "Mn2AsTe", "space_group": "P-6m2", "property": "relaxed structure and formation energy", "method": {"name": "r²SCAN", "program": "dft", "known_error": "On magnetic metals in our tests, it missed measured formation enthalpies by 0.08 eV per atom and volumes by 2% on average. Its competing phases and elements may have used any of our builds. Put on one zero, their energies agreed within 0.13 meV per atom in nine of ten, but about one magnetic run in fifty ended in another state."}, "notes": ["A learned potential took the relaxation's first steps, and DFT finished it. No distortion of lower symmetry was looked for, except any that an order of spins or orbitals brings, so the crystal may be unstable against one.", "The values with spin–orbit coupling rest on a further run, with no atom moved and the spins started along c. All the others leave it out.", "The hull is built from a list of measured and predicted phases of these elements, in the same method. Most of those were relaxed by a learned potential and then loosely by DFT, which in a few left the potential's cell as it was.", "In our tests the cohesive energies of 22 transition metals missed by 0.4 eV per atom on average, and a compound carries its elements' errors in proportion.", "The states at the Fermi level are averaged over about 0.1 eV.", "Our list of phases has no other structure of this formula, so none was compared.", "r²SCAN can give a metal moments that are too large, or that the real one lacks, and can choose the wrong order.", "r²SCAN's large moments on Mn made several metals' volumes over 5% too large in our tests."], "caution": "Some of these results are doubtful; see the notes after them.", "values": {"formation_energy_eV_per_atom": -0.402, "energy_above_hull_meV_per_atom": 124, "cohesive_energy_eV_per_atom": 3.3, "band_gap_eV": 0.0, "states_at_fermi_level_per_eV_per_atom": 0.41, "unenhanced_sommerfeld_coefficient_mJ_per_K2_per_mol_of_atoms": 0.96, "density_g_per_cm3": 6.22, "volume_Å3_per_atom": 20.85, "magnetic_order": "antiferromagnetic", "kind_of_order_is_decided_in_this_method": true, "net_moment_μB_per_formula_unit": 0.0, "formation_energy_with_spin_orbit_eV_per_atom": -0.4, "band_gap_with_spin_orbit_eV": 0.0, "states_at_fermi_level_with_spin_orbit_per_eV_per_atom": 0.41, "dimensions_of_bonding": 3, "is_polar": false, "nearest_neighbours_Å": {"Mn–As": 2.66, "Mn–Te": 2.85}, "neighbours": {"Mn": "3 As at 2.66 Å, 1 Mn at 2.78 Å and 3 Te at 2.85 Å [MnAs₃Te₃ octahedron, angles 87 to 95°]", "As": "6 Mn at 2.66 Å", "Te": "6 Mn at 2.85 Å"}, "lowest_mixture_of_other_formulas": [{"formula": "MnAs", "space_group": "P6_3/mmc", "share_of_atoms": 0.5, "formation_energy_eV_per_atom": -0.446, "structure_is_from": "the Materials Project"}, {"formula": "MnTe", "space_group": "P4/nmm", "share_of_atoms": 0.5, "formation_energy_eV_per_atom": -0.607, "structure_is_from": "our own calculations"}], "energy_above_that_mixture_meV_per_atom": 124}, "structure": {"cell": {"a": 3.934, "c": 6.222}, "sites": [["Mn", "2g", 0, 0, 0.2237], ["As", "1c", "1/3", "2/3", 0], ["Te", "1f", "2/3", "1/3", 0.5]], "relaxed_in": "r²SCAN", "before_relaxation": {"source": "a guess, made by putting other elements into a known structure and scaling its cell", "space_group": "P-6m2", "cell": {"a": 3.967, "c": 5.889}, "sites": [["Mn", "2g", 0, 0, 0.2427], ["As", "1c", "1/3", "2/3", 0], ["Te", "1f", "2/3", "1/3", 0.5]]}}, "notes_on_the_results": {"notes": ["Through its 3 As and 3 Te, Mn shares faces with 2 Mn, edges with 6 Mn, and corners with 12 Mn (Mn–As/Te–Mn 130 to 133°).", "The formation energy is relative to antiferromagnetic δ-Mn (lower in r²SCAN than its usual form), black As (not its usual form) and trigonal Te.", "The MnTe in the mixture lies 49 meV per atom below its usual form, which is in space group P6_3/mmc (COD 1537607).", "In its magnetic order, a distortion strains the crystal by up to 0.4% and shifts atoms by up to 0.02 Å, which is averaged out in the structure that is given."]}, "run_times": {"relaxation_and_ground_state": ["The learned potential PET-OMat, first guess at the structure, which DFT may not use (4 atoms): 11 s on 4 vCPUs (AMD EPYC).", "r²SCAN single point, 11 runs (spin-polarised): from 8 s (4 atoms, 486 k-points, light settings) to 24 s (8 atoms, 300 k-points, light settings) on 4 vCPUs (AMD EPYC), summing to 2.5 min.", "r²SCAN single point, 5 runs (spin-polarised): from 17 s (16 atoms, 216 k-points, light settings) to 86 s (16 atoms, 1,100 k-points) on 16 vCPUs (AMD EPYC), summing to 3.3 min.", "r²SCAN relaxation, 2 runs (4 atoms, spin-polarised): 19 s (600 k-points, 5 steps) and 26 s (700 k-points, 8 steps) on 4 vCPUs (AMD EPYC).", "r²SCAN relaxation, 5 runs (spin-polarised): from 15 s (8 atoms, 224 k-points, 5 steps) to 39 s (4 atoms, 4,400 k-points, 6 steps) on 16 vCPUs (AMD EPYC), summing to 2.1 min.", "r²SCAN single point with band energies (16 atoms, 1,100 k-points, bands at 142 k-points, spin-polarised): 1.7 min on 16 vCPUs (AMD EPYC).", "r²SCAN single point with density of states (16 atoms, 64 k-points, 512-point k-mesh for the density of states, spin-polarised): 31 s on 16 vCPUs (AMD EPYC).", "r²SCAN+SOC single point with density of states (16 atoms, 64 k-points, 512-point k-mesh for the density of states): 98 s on 16 vCPUs (AMD EPYC).", "Together these used 2.7 vCPU-hours."]}}